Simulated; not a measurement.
{"formula": "Rb3CoCl5", "space_group": "I4/mcm", "property": "relaxed structure and formation energy", "method": {"name": "r²SCAN+U+rVV10 (U = 2.3 eV on Co)", "program": "dft", "known_error": "On oxides and halides with a U in our tests, it missed measured formation enthalpies by 0.03 eV per atom and volumes by 2% on average. Its competing phases and elements may have used any of our builds. Put on one zero, their energies agreed within 0.13 meV per atom in nine of ten, but about one magnetic run in fifty ended in another state."}, "notes": ["A learned potential took the relaxation's first steps, and DFT finished it. No distortion of lower symmetry was looked for, except any that an order of spins or orbitals brings, so the crystal may be unstable against one.", "The hull is built from a list of measured and predicted phases of these elements, in the same method. Most of those were relaxed by a learned potential and then loosely by DFT, which in a few left the potential's cell as it was.", "The energies of the metals with a U, and of O₂, F₂ and Cl₂, each have a shift that is fitted to measured formation enthalpies.", "A label such as Rb1 counts that element's sites, in the structure's order.", "The formation energy is relative to bcc Rb, Co's fitted energy and Cl₂'s fitted energy.", "Our list of phases has no other structure of this formula, so none was compared.", "The relaxed crystal is itself among the listed phases, one from the Materials Project.", "In our tests on five chlorides and bromides, the gap in r²SCAN with a U was up to 1.5 eV too narrow.", "r²SCAN+U+rVV10 can choose the wrong magnetic order, or give one to a crystal that really has none."], "caution": "Some of these results are doubtful; see the notes after them.", "values": {"formation_energy_eV_per_atom": -1.879, "energy_above_hull_meV_per_atom": 0, "band_gap_eV": 3.58, "gap_is_direct": false, "least_direct_gap_eV": 3.59, "density_g_per_cm3": 3.1, "volume_Å3_per_atom": 29.32, "magnetic_order": "antiferromagnetic", "kind_of_order_is_decided_in_this_method": false, "net_moment_μB_per_formula_unit": 0.0, "dimensions_of_bonding": 3, "is_polar": false, "nearest_neighbours_Å": {"Co–Cl": 2.26, "Rb–Cl": 3.21}, "neighbours": {"Rb1": "10 Cl (2 at 3.54 and 8 at 3.58 Å)", "Rb2": "8 Cl (2 at 3.21, 2 at 3.25 and 4 at 3.42 Å)", "Co": "4 Cl at 2.26 Å [CoCl₄ tetrahedron, angles 105 to 112°]", "Cl1": "6 Rb (4 at 3.25 and 2 at 3.54 Å)", "Cl2": "1 Co at 2.26 Å and 5 Rb (1 at 3.21, 2 at 3.42 and 2 at 3.58 Å)"}, "shortest_distances_of_other_pairs_Å": {"Rb–Rb": 3.87}, "lowest_mixture_of_other_formulas": [{"formula": "Rb2CoCl4", "space_group": "Pnma", "share_of_atoms": 0.778, "formation_energy_eV_per_atom": -1.768, "structure_is_from": "the Materials Project"}, {"formula": "RbCl", "space_group": "Pm-3m", "share_of_atoms": 0.222, "formation_energy_eV_per_atom": -2.226, "structure_is_from": "the Materials Project"}], "energy_above_that_mixture_meV_per_atom": -10}, "structure": {"cell": {"a": 8.633, "c": 14.162}, "sites": [["Rb", "4a", 0, 0, 0.25], ["Rb", "8h", 0.1586, 0.6586, 0], ["Co", "4b", 0, 0.5, 0.25], ["Cl", "4c", 0, 0, 0], ["Cl", "16l", 0.1472, 0.6472, 0.3472]], "relaxed_in": "r²SCAN+U+rVV10 (U = 2.3 eV on Co)", "before_relaxation": {"source": "a calculated one from the Materials Project", "space_group": "I4/mcm", "cell": {"a": 8.814, "c": 14.148}, "sites": [["Rb", "4a", 0, 0, 0.25], ["Rb", "8h", 0.1628, 0.6628, 0], ["Co", "4b", 0, 0.5, 0.25], ["Cl", "4c", 0, 0, 0], ["Cl", "16l", 0.1432, 0.6432, 0.3467]]}}, "notes_on_the_results": {"notes": ["The lowest orders that were compared lie within 1 meV per magnetic atom of each other, so in this method the crystal would order only below about 10 K, if at all, unless other pairs of spins couple more strongly.", "The RbCl in the mixture lies 5 meV per atom below its usual form, which is in space group Fm-3m (COD 9009736).", "The magnetic order is undecided, since the lowest states are too close to rank with confidence.", "The gap depends on the order: in r²SCAN+U+rVV10 and on the same k-points, another state, with a net moment of 3.0 μB per formula unit, has a gap that is 0.11 eV narrower.", "Occupations of the d shells' natural orbitals, out of 1 for each spin, with U = 2.3 eV on Co: Co, majority 1.00 × 5 and minority 0.99 × 2, 0.12 × 2, 0.10.", "The electrons with a U may settle in several states, and this is the lowest that a search found in this cell.", "The band gap is indirect, from the zone-boundary point k = (0.5, 0.5, 0) to the zone-boundary point k = (0, 0, 1). The least direct gap lies at the zone-boundary point k = (0.5, 0.5, 0). Here k is in the reciprocal axes of the conventional cell."]}, "run_times": {"relaxation_and_ground_state": ["The learned potential PET-OMat, first guess at the structure, which DFT may not use (18 atoms): 10 s on 4 vCPUs (AMD EPYC).", "r²SCAN+U+rVV10 single point, 8 runs (18 atoms, spin-polarised): from 22 s to 38 s (both of those: 16 k-points) on 4 vCPUs (Intel Xeon), summing to 3.6 min.", "r²SCAN+U+rVV10 single point, 7 runs (spin-polarised): from 9 s (18 atoms, 75 k-points) to 23 s (36 atoms, 8 k-points, light settings) on 16 vCPUs, summing to 95 s.", "r²SCAN+U+rVV10 search for the lowest filling of the orbitals, 2 runs (18 atoms, 9 k-points, spin-polarised, light settings): 40 s to 2.4 min each on 4 vCPUs (Intel Xeon).", "r²SCAN+U+rVV10 relaxation (18 atoms, 16 k-points, spin-polarised, 5 steps): 20 s on 16 vCPUs (Intel Xeon).", "r²SCAN+U+rVV10 single point (18 atoms, 16 k-points, light settings): 34 s on 4 vCPUs (Intel Xeon).", "r²SCAN+U+rVV10 single point with band energies, 2 runs (18 atoms, 75 k-points, spin-polarised): 45 s (bands at 21 k-points) and 56 s (bands at 38 k-points) on 16 vCPUs (Intel Xeon).", "Together these used 87 vCPU-minutes."]}}